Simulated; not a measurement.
{"formula": "GeIrSe4", "space_group": "C2/m", "property": "electric field gradients and quadrupole couplings", "method": {"name": "r²SCAN+rVV10", "program": "dft", "known_error": "These runs use's own PAW data, which differ from the ground state's."}, "notes": ["The gradients are for atoms at rest. Vzz is the tensor's principal value of largest size. A coupling is the size of eQVzz/h, for the isotope's tabulated quadrupole moment Q (Stone, IAEA, INDC(NDS)-0833, 2021). A site's number counts its element's sites in the structure's order.", "Spin–orbit coupling is left out, which can move the gradients at and beside Ir. In our tests it moved some heavy elements' by next to nothing, and Bi's in Bi₂Se₃ by over half."], "caution": "Some of these results are doubtful; see the notes after them.", "values": {"sites": {"Ge": {"Vzz_1e21_V_per_m2": -4.67, "asymmetry": 0.51, "isotope": "73Ge", "quadrupole_coupling_size_MHz": 22.1, "highest_NQR_line_MHz": 3.61}, "Ir": {"Vzz_1e21_V_per_m2": -8.64, "asymmetry": 0.2, "Vzz_axis": "at 25° to its shortest bond (to Se)", "isotope": "191Ir", "quadrupole_coupling_size_MHz": 171, "highest_NQR_line_MHz": 85.9}, "Se1": {"Vzz_1e21_V_per_m2": -5.2, "asymmetry": 0.42}, "Se2": {"Vzz_1e21_V_per_m2": -7.47, "asymmetry": 0.87}}}, "structure": {"cell": {"a": 11.465, "b": 3.634, "c": 6.394, "beta": 102.11}, "sites": [["Ge", "2a", 0, 0, 0], ["Ir", "2d", 0, 0.5, 0.5], ["Se", "4i", 0.119, 0, 0.3824], ["Se", "4i", 0.3743, 0, 0.137]], "relaxed_in": "r²SCAN+rVV10", "starting_structure": "a calculated one from the Alexandria database"}, "ground_state": {"method": "r²SCAN+rVV10", "program": "dft", "energy_above_hull_meV_per_atom": 70, "magnetic_order": "none"}, "notes_on_the_results": {"notes": ["By Löwdin's projections in the DFT code, Ir's d orbitals hold 7.86 electrons, and dxy + dx²−y² − (dxz + dyz)/2 − dz² is −0.03, with z along the axis of Vzz. These counts move charge from anions to cations, so they compare only between sites with like neighbours, and to about 0.03 electron. A positive imbalance makes Vzz more positive, but uneven p orbitals, which aren't counted, often outweigh it.", "The gradient at Ir is less sure than the known error says.", "At Ge, Se1 and Se2, a coarser mesh of k-points may change the gradient by up to a quarter, or by 0.04 × 10²¹ V/m² where it is small.", "Where the asymmetry is near 1, Vzz's sign and axis say little."]}, "run_times": {"this_property": ["r²SCAN+rVV10 single point with electric field gradients (6 atoms, 3,430 k-points): 49 s on 16 vCPUs (Intel Xeon).", "r²SCAN+rVV10 single point with electric field gradients on a coarser k-mesh as a check (6 atoms, 1,600 k-points): 72 s on 4 vCPUs (Intel Xeon).", "r²SCAN+rVV10 single point (6 atoms, 800 k-points): 17 s on 16 vCPUs (AMD EPYC).", "Together these used 22 vCPU-minutes."]}}